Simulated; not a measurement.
{"formula": "Ga3AlP4", "space_group": "I-42m", "property": "point defect", "of": {"defect": "Si on Ga's site", "site": ["Ga", "2a", 0, 0, 0]}, "method": {"name": "r²SCAN supercell at one k-point, searched from several starting structures in PBEsol, corrected for its size, and set against HSE06's band edges", "program": "VASP 6.6.1, with our DFT code for the band edges and the permittivity, and pydefect 0.10.1 for the correction", "known_error": "Twenty donors' levels were 0.15 eV from measured ones on average, but the seven deeper than 0.1 eV were 0.4 off and the worst 1.4; formation energies were 0.5 eV off for Schottky and Frenkel pairs, nearly all in halides, and a like calculation of neutral oxygen vacancies was 0.8 eV off."}, "notes": ["Only the nearest neighbours are listed, so longer bonds may be left out.", "The remaining notes are on the crystal's structure and ground state.", "The gap in r²SCAN is typically 20 to 30% too narrow, by our tests."], "caution": "Some of these results are doubtful; see the notes after them.", "values": {"host_band_gap_eV": 2.29, "stable_charges": [1, 0], "transition_levels": [{"charges": "+1/0", "above_valence_band_eV": 2.24, "below_conduction_band_eV": 0.04, "kind": "shallow donor"}], "formation_energy_with_fermi_level_at_valence_band_top_eV": {"+1": -1.0, "0": 1.24, "-1": 3.71}, "formation_energy_with_fermi_level_in_mid_gap_eV": 0.14, "growth_for_these_energies": {"favours_the_defect": "most", "chemical_potentials_from_elements_at_0_K_eV": {"Si": 0.0, "Ga": -0.69}, "in_equilibrium_with": ["solid GaP from the Materials Project", "solid SiP from the Materials Project"]}}, "structure": {"cell": {"a": 5.459, "c": 10.918}, "sites": [["Ga", "2a", 0, 0, 0], ["Ga", "4d", 0, 0.5, 0.25], ["Al", "2b", 0, 0, 0.5], ["P", "8i", 0.2503, 0.2503, 0.375]], "relaxed_in": "r²SCAN", "starting_structure": "a calculated one from the Alexandria database"}, "ground_state": {"method": "r²SCAN", "program": "our DFT code", "energy_above_hull_meV_per_atom": 3, "magnetic_order": "none"}, "notes_on_the_results": {"notes": ["Charges from +1 to −3 were calculated, in a supercell of 48 atoms whose images lie 10.2 Å apart. There, at one mean-value k-point, away from Γ, VASP relaxed 21 defect structures with PBEsol, and then, with r²SCAN, the best at each charge that the defect held. A relaxation stops, often at its first step in the second functional, once it is predicted to gain under 4 meV more in the first or 8 meV in the second, and that gain is counted. One that runs out of steps may have up to 50 meV left. The size correction (after Kumagai and Oba) uses a static permittivity of 10.9. Of two sites it is on the one that is lowest at a charge of +1, by 0.01 eV in PBEsol. Its other charges were started only there, and on another site its levels may differ.", "Aligned by the mean electrostatic potential, HSE06's valence-band top lies 0.27 eV below r²SCAN's, and its conduction-band bottom 0.12 eV above r²SCAN's, whose gap is 1.89 eV with the supercell's settings. Unless it is said below, a deep level stays put while those edges move, so its depth changes by that edge's shift.", "The level (+1/0) is shallow: no deeper state of its electron was found by a search that began in PBEsol, and a hydrogen-like model with a calculated band mass of 0.39 free-electron masses binds it by roughly 0.044 eV. No negative state was found to be stable in the gap (though the crossing (+1/−1) lies only 0.07 eV inside the conduction band).", "At a charge of +1, it has 4 P at 2.28 Å, where Ga had 4 P at 2.36 Å.", "At a charge of −1 it or the atoms near it can rearrange, but the best such structure that was found misses being stable by 0.18 eV where it comes nearest: it has 3 P at 2.28 Å, where Ga had 4 P at 2.36 Å (of which 1 P is now 3.46 Å away), and lies 1.2 Å off the site.", "These energies put the crystal 3 meV per atom above its competing phases of other formulas, which is within the functional's error, so it is taken as level with them, which narrows the chemical potentials' range or fixes them.", "With the Fermi level at the valence-band top, the formation energy is 6.72 eV at a charge of −2 and 9.97 eV at −3. By these runs those charges are never stable, and in a larger cell the defect may not keep them.", "With the Fermi level less than 1.00 eV above the valence-band top its energy is below zero, so it would form until it had pushed the Fermi level back."]}, "run_times": {"this_property": ["Our DFT code, r²SCAN single point (8 atoms, 75 k-points): 3 s on 4 vCPUs (AMD EPYC 9R45).", "Our DFT code, HSE06 single point with band energies (8 atoms, 75 k-points, bands at 3 k-points): 34 s on 16 vCPUs (AMD EPYC).", "Our DFT code, r²SCAN single point with band energies (8 atoms, 147 k-points, bands at 4 k-points): 13 s on 4 vCPUs (Intel Xeon Platinum 8259CL).", "Our DFT code, r²SCAN DFPT Γ-point phonons, permittivity and Born charges with their ground state (8 atoms, 5×5×5 k-mesh, further k-points of its own for the field's response): 97 s on 4 vCPUs (Intel Xeon Platinum 8259CL).", "pydefect, finite-size charge corrections, 22 runs: 2 to 3 s each on 4 vCPUs (AMD EPYC), summing to 47 s.", "Its runs, timed or not, include those on the perfect crystal, and any on an element, but not those behind its hull of competing phases."]}}